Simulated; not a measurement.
{"formula": "AcTeCl", "space_group": "P4/nmm", "property": "refractive index and optical absorption", "method": {"name": "r²SCAN with spin–orbit coupling, by independent particles, with the shift that would give HSE06's gap without the coupling, and without excitons, local fields or phonons", "program": "dft", "known_error": "In our tests it missed 15 measured gaps of compounds of Tl, Pb or Bi by 0.4 eV on average, mostly too low, and eight refractive indices were 4% too high."}, "notes": ["Each transition is smeared by 0.1 eV, which limits how well an onset is placed.", "The onsets share the error of HSE06's gap. In our tests on 150 semiconductors to which it gave 1 to 4 eV, HSE06 missed the measured gap by 0.3 eV on average, and was up to about 1 eV too narrow in ionic ones.", "The remaining notes are on the crystal's structure and ground state.", "The gap in r²SCAN+rVV10 is typically 20 to 30% too narrow, by our tests.", "With spin–orbit coupling a gap in r²SCAN+rVV10 is usually too narrow, so it needn't be nearer the real one than the gap without."], "caution": "Some of these results are doubtful; see the notes after them.", "structure": {"origin_choice": 2, "cell": {"a": 4.671, "c": 8.478}, "sites": [["Ac", "2c", 0.25, 0.25, 0.2428], ["Te", "2c", 0.25, 0.25, 0.6423], ["Cl", "2a", 0.75, 0.25, 0]], "relaxed_in": "r²SCAN+rVV10", "starting_structure": "a calculated one from the Alexandria database"}, "values": {"refractive_index_at_long_wavelengths": 2.52, "electronic_permittivity": 6.35, "refractive_index_at_589_nm": 2.72, "refractive_index_at_589_nm_by_polarisation": {"across c": 2.79, "along c": 2.56}, "birefringence_at_long_wavelengths": 0.142, "birefringence_at_589_nm": 0.226, "abbe_number": null, "onset_of_direct_absorption_at_1_per_μm_eV": 2.04, "onset_above_band_gap_eV": 0.71, "onset_of_direct_absorption_at_10_per_μm_eV": 3.4, "direct_absorption_at_589_nm_per_μm": 1.0, "efficiency_of_an_ideal_solar_cell_0.5_μm_thick_by_direct_absorption_percent": 15.0}, "ground_state": {"method": "r²SCAN+rVV10", "program": "dft", "energy_above_hull_meV_per_atom": 0, "magnetic_order": "none"}, "notes_on_the_results": {"notes": ["Every transition is moved up by 0.30 eV, which without the coupling would make the least direct gap 1.61 eV, as in HSE06. The coupling narrows r²SCAN's least direct gap by 0.28 eV, to 1.03 eV, which the shift makes 1.33 eV. It narrows r²SCAN's band gap by 0.28 eV, and the same change turns the 1.61 eV in HSE06 into 1.33 eV.", "Direct absorption that is under 1 per μm, but can still matter in a thick piece, begins at the least direct gap of 1.33 eV.", "Some polarisation reaches 1 per μm at 1.95 eV, and at 2.92 eV all of them do, a spread of 0.97 eV. By axis, it is first reached at 1.95 eV across c and 2.92 eV along c.", "Up to 8 eV, the mean ε₂, smoothed by 0.1 eV, has a peak of 11 at 5.2 eV.", "Light of 589 nm lies above the direct gap, so the index there is the real part of a complex one, which we haven't tested and which can change fast with the wavelength. The mean index rises by 0.1510 from 656 to 486 nm, for an Abbe number of 11.4, which doesn't count, since the crystal absorbs at or near those wavelengths.", "Sunlight (AM1.5G) offers 35.2 mA/cm² above the band gap of 1.33 eV, of which a film 500 nm thick on a mirror, with no reflection at its front, absorbs 16.1. With only the radiative loss of a perfect absorber with that gap, a film's efficiency would be 15.0%.", "Without the coupling, by the same functional and shift, absorption would reach 1 per μm at 2.23 eV, which is 0.62 eV above its band gap of 1.61 eV; the spread between polarisations would be 0.89 eV; at 589 nm the absorption would be 0.65 per μm and the index 2.72; a film's efficiency would be 14.4%."]}, "run_times": {"this_property": ["r²SCAN single point, 2 runs (6 atoms): 7 s (75 k-points) and 15 s (192 k-points) on 4 vCPUs (Intel Xeon).", "r²SCAN single point with band energies, 2 runs (6 atoms, 75 k-points): 9 s (bands at 3 k-points) and 15 s (bands at 58 k-points) on 4 vCPUs (Intel Xeon).", "HSE06 single point (6 atoms, 72 k-points): 15 s on 16 vCPUs (Intel Xeon).", "r²SCAN+SOC single point with band energies (6 atoms, 75 k-points, with a search for the band edges over many further k-points): 58 s on 16 vCPUs (Intel Xeon).", "r²SCAN+SOC single point with independent-particle optics (6 atoms, 72 k-points, 9,000-point k-mesh for the optics, 114 empty bands): 21 min on 32 vCPUs (Intel Xeon).", "r²SCAN single point with independent-particle optics (6 atoms, 72 k-points, 9,000-point k-mesh for the optics, 57 empty bands): 3.0 min on 16 vCPUs (Intel Xeon).", "r²SCAN single point with independent-particle optics (6 atoms, 100 k-points, 57 empty bands, k·p interpolation between the k-points): 3.3 min on 4 vCPUs (Intel Xeon).", "Together these used 12 vCPU-hours."]}}